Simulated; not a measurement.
{"formula": "Ba8HfTi7O24", "space_group": "I4mm", "property": "Seebeck coefficient against doping and temperature", "of": {"carriers": "holes"}, "method": {"name": "Boltzmann equation at a constant relaxation time, on r²SCAN's bands with spin–orbit coupling", "program": "The DFT code and BoltzTraP2 26.3.1", "known_error": "In our only tests with gaps over 1 eV in r²SCAN, on three oxides and TiCoSb, whose gaps reach 2.2 eV, it fell short of all 14 measured coefficients, typically by a third. Our checks add no k-points between the lines that a note describes, so a value can occasionally be off by several times what they show, above all where many bands cross near an edge, as in a supercell."}, "notes": ["But for a few atoms, the crystal's cell is nearly 8 copies of a smaller one. The smaller cell's bands and phonon branches are folded into this one's zone, so a gap may be direct, or a state or mode lie at Γ, only by that folding.", "Each mass is that of one parabolic band with as many holes and the same conductivity or Seebeck coefficient.", "While one sign of carrier conducts, the coefficient depends on how the relaxation time changes with energy, and not on its length. The second set of values has scattering in proportion to the density of states, which in doped crystals missed measurements by more, nearly always falling short, and sometimes had the wrong sign.", "The highest power factor is sought among the dopings of 10¹⁷ to 10²¹ per cm³ that give the coefficient the carriers' own sign, and leave the Fermi level within 0.5 eV of the gap.", "Doping only moves the Fermi level in the static crystal's bands, which is crude at 10²¹ per cm³. Phonon drag and polarons are left out, and whether the crystal can be so doped or so heated isn't calculated.", "The remaining notes are on the crystal's structure and ground state.", "The gap in r²SCAN is typically 20 to 30% too narrow, by our tests."], "caution": "Some of these results are doubtful; see the notes after them.", "values": {"net_doping_per_cm3": [1e+18, 1e+19, 1e+20, 1e+21], "seebeck_coefficient_microvolt_per_K": {"300 K": [642, 444, 250, 80], "600 K": [718, 520, 322, 133], "900 K": [761, 562, 364, 172]}, "seebeck_coefficient_with_scattering_by_density_of_states_microvolt_per_K": {"300 K": [599, 401, 212, 71], "600 K": [685, 487, 291, 103], "900 K": [722, 524, 326, 129]}, "seebeck_coefficient_by_axis_microvolt_per_K": {"a": {"300 K": [642, 444, 250, 80], "600 K": [716, 518, 320, 129], "900 K": [755, 557, 359, 164]}, "c": {"300 K": [586, 390, 226, null], "600 K": [1048, 850, 652, 421], "900 K": [1012, 814, 613, null]}}, "conductivity_over_relaxation_time_1e18_per_ohm_m_s": {"300 K": [0.016, 0.16, 1.6, 15], "600 K": [0.015, 0.15, 1.5, 14], "900 K": [0.013, 0.13, 1.3, 12]}, "conductivity_over_relaxation_time_by_axis_1e18_per_ohm_m_s": {"a": {"300 K": [0.024, 0.24, 2.4, 22], "600 K": [0.022, 0.22, 2.2, 20], "900 K": [0.019, 0.19, 1.9, 17]}, "c": {"300 K": [5.5e-05, 0.00053, 0.0042, null], "600 K": [0.00023, 0.0023, 0.024, 0.47], "900 K": [0.00079, 0.0079, 0.082, null]}}, "fermi_level_below_the_valence_band_top_eV": {"300 K": [-0.13, -0.07, -0.01, 0.1], "600 K": [-0.31, -0.19, -0.07, 0.09], "900 K": [-0.52, -0.34, -0.16, 0.05]}, "conductivity_mass_in_electron_masses": {"300 K": [1.7, 1.7, 1.8, 1.9], "600 K": [1.9, 1.9, 1.9, 2.1], "900 K": [2.2, 2.2, 2.2, 2.4]}, "seebeck_mass_in_electron_masses": {"300 K": [3.2, 3.2, 3.2, 2.8], "600 K": [2.8, 2.8, 2.8, 2.6], "900 K": [2.6, 2.6, 2.6, 2.5]}, "highest_power_factor_over_relaxation_time_1e10_W_per_m_K2_s": {"300 K": 13, "600 K": 25, "900 K": 34}, "doping_at_that_power_factor_per_cm3": {"300 K": 4e+20, "600 K": 6e+20, "900 K": 9e+20}, "seebeck_coefficient_at_that_power_factor_microvolt_per_K": {"300 K": 152, "600 K": 169, "900 K": 178}, "gap_of_these_bands_eV": 2.25}, "structure": {"cell": {"a": 8.004, "c": 16.408}, "sites": [["Ba", "8c", 0.2456, 0.2456, 0], ["Ba", "8c", 0.2483, 0.2483, 0.2525], ["Hf", "2a", 0, 0, 0.6262], ["Ti", "2a", 0, 0, 0.1311], ["Ti", "2a", 0, 0, 0.3797], ["Ti", "2a", 0, 0, 0.877], ["Ti", "4b", 0, 0.5, 0.1319], ["Ti", "4b", 0, 0.5, 0.3809], ["O", "2a", 0, 0, 0.2435], ["O", "2a", 0, 0, 0.4927], ["O", "2a", 0, 0, 0.7496], ["O", "2a", 0, 0, 0.9913], ["O", "4b", 0, 0.5, 0.2432], ["O", "4b", 0, 0.5, 0.4914], ["O", "8d", 0.2488, 0, 0.3715], ["O", "8d", 0.2488, 0, 0.1221], ["O", "8d", 0.2513, 0, 0.8718], ["O", "8d", 0.2582, 0, 0.6202]], "relaxed_in": "r²SCAN", "starting_structure": "an ordered model of a disordered alloy, made by putting other elements into a structure from the Materials Project or the Crystallography Open Database and relaxing it with the learned potential PET-OMat"}, "ground_state": {"method": "r²SCAN", "program": "dft", "energy_above_hull_meV_per_atom": 6, "magnetic_order": "none"}, "notes_on_the_results": {"notes": ["The bands have a gap of 2.25 eV, against a gap of 2.25 eV without spin–orbit coupling.", "Within 0.3 eV of their top, the valence bands have maxima at Γ (one valley), at the zone-boundary point k = (0, 0, 1) (one valley, 0.04 eV lower), at Γ (one valley, shared by 2 bands, 0.25 eV lower) and at the zone-boundary point k = (0, 0, 1) (one valley, shared by 2 bands, 0.28 eV lower). Here k is in the reciprocal axes of the conventional cell. Valleys with a barrier of under 15 meV between them count as one. Where two bands cross, the interpolation can make the crossing look like a valley.", "The sums count the calculated bands' states within 1.2 eV of the band edges, with BoltzTraP2's limit on the Fermi function's argument (fd._FD_XMAX) set to 60. For the second set, our script finds the mean squared velocity at each energy in bins of 0.005 meV, on up to eight randomly shifted k-meshes.", "BoltzTraP2 interpolated the bands from 136 k-points that symmetry leaves distinct, and misses further points near the edges by about 1 meV. The crystal's lattice planes lie up to 8.2 Å apart, so each k-point near a band edge was put on a line of 12 across the zone, at right angles to those planes. As a check, the sums were repeated with lines of half as many, and with a Fourier series that is smoother from one line to the next, each time with other random shifts. That changes the given tables of Seebeck coefficients and conductivities by 5% or less, with a coefficient's size taken as at least 86 μV/K and at most 500. Any that it changes by over 5%, or doesn't give, is null, as is an axis's coefficient wherever its conductivity is. So is any mass or power factor that rests on one, or itself changes by over 10%, or whose best doping isn't settled.", "The values without an axis are for grains of all orientations side by side. It can conduct under 5% as well along c as it does at best, so the coefficient there is of little use."]}, "run_times": {"this_property": ["r²SCAN+SOC single point with band energies, 4 runs (40 atoms, 16 k-points): from 61 s (bands at 12 k-points) to 7.4 min (bands at 50 k-points) on 16 vCPUs, summing to 13 min.", "BoltzTraP2, band interpolation and Boltzmann transport, 3 runs (40 atoms, 62 bands): from 32 s to 33 s (both of those: 136 irreducible k-points) on 4 vCPUs (AMD EPYC), summing to 98 s.", "BoltzTraP2, band interpolation and search for valleys (40 atoms, 62 bands, 92 irreducible k-points): 2 s on 4 vCPUs (AMD EPYC).", "Together these used 3.6 vCPU-hours."]}}